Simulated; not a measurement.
{"formula": "Ba2InMoO6", "space_group": "I4/mmm", "property": "altermagnetism and spin splitting", "method": {"name": "r²SCAN+U (U = 2.7 eV on Mo)", "program": "dft", "known_error": "Its classing of a given order agreed with a second analysis for all 137 antiferromagnets in our tests, so it is as sure as the calculated order and structure."}, "notes": ["In the calculated order, spins are opposed in half of the Mo–Mo pairs at 5.83 Å and in all at 5.89 Å. The real crystal's pattern can be another.", "The remaining notes are on the crystal's structure and ground state.", "The gap in r²SCAN+U may be too narrow, but a U on Mo or W can also open a gap in a crystal that is really a metal.", "r²SCAN+U can choose the wrong magnetic order, or give one to a crystal that really has none.", "A U can give moments to a compound with one d electron that really has none, as it does the metal SrVO₃, and VO₂, whose ions really pair."], "structure": {"cell": {"a": 5.887, "c": 8.165}, "sites": [["Ba", "4d", 0, 0.5, 0.25], ["In", "2a", 0, 0, 0], ["Mo", "2b", 0, 0, 0.5], ["O", "4e", 0, 0, 0.2667], ["O", "8h", 0.2579, 0.2579, 0]], "relaxed_in": "r²SCAN+U (U = 2.7 eV on Mo)", "starting_structure": "a calculated one from the Alexandria database"}, "values": {"is_altermagnet": false, "largest_spin_moment_within_a_sphere_μB": 0.52}, "ground_state": {"method": "r²SCAN+U", "program": "dft", "energy_above_hull_meV_per_atom": 0, "magnetic_order": "antiferromagnetic"}, "notes_on_the_results": {"notes": ["It isn't an altermagnet, since a translation takes one spin's atoms to the other's, which makes the two spins' bands the same at every k-point. None of the orders that were searched is one."]}}